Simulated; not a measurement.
{"formula": "Sr4CuGa3", "space_group": "Pmm2", "property": "relaxed structure and formation energy", "method": {"name": "r²SCAN", "program": "our DFT code", "known_error": "On alloys and other crystals with few anions or none in our tests, it missed measured formation enthalpies by 0.05 eV per atom and volumes by 1.5% on average. Its competing phases and elements may have used one too. Put on one zero, their energies agreed within 0.13 meV per atom in nine of ten, but about one magnetic run in fifty ended in another state."}, "notes": ["A learned potential took the relaxation's first steps, and DFT finished it. No distortion of lower symmetry was looked for, except any that an order of spins or orbitals brings, so the crystal may be unstable against one.", "The hull is built from a list of measured and predicted phases of these elements, in the same method. Most of those were relaxed by a learned potential and then loosely by DFT, which in a few left the potential's cell as it was.", "In our tests the cohesive energies of 22 transition metals missed by 0.4 eV per atom on average, and a compound carries its elements' errors in proportion.", "The states at the Fermi level are averaged over about 0.1 eV.", "A label such as Sr1 counts that element's sites, in the structure's order.", "The formation energy is relative to fcc Sr (ferromagnetic in r²SCAN, unlike the real metal; the moments lower that metal by about 8 meV per Sr atom), fcc Cu and α-Ga.", "Our list of phases has no other structure of this formula, so none was compared."], "values": {"formation_energy_eV_per_atom": -0.357, "energy_above_hull_meV_per_atom": 43, "cohesive_energy_eV_per_atom": 2.81, "band_gap_eV": 0.0, "states_at_fermi_level_per_eV_per_atom": 0.75, "unenhanced_sommerfeld_coefficient_mJ_per_K2_per_mol_of_atoms": 1.76, "density_g_per_cm3": 4.24, "volume_Å3_per_atom": 30.49, "magnetic_order": "none", "dimensions_of_bonding": 3, "is_polar": true, "nearest_neighbours_Å": {"Cu–Ga": 2.43, "Ga–Ga": 2.6, "Sr–Cu": 3.21, "Sr–Ga": 3.24}, "neighbours": {"Sr1": "6 Ga (2 at 3.35 and 4 at 3.42 Å), 1 Cu at 3.53 Å and 6 Sr (2 at 3.92 and 4 at 4.08 Å)", "Sr2": "2 Cu at 3.21 Å, 5 Ga (1 at 3.40 and 4 at 3.46 Å) and 6 Sr (2 at 3.90 and 4 at 4.11 Å)", "Sr3": "7 Ga (2 at 3.35, 4 at 3.42 and 1 at 3.54 Å) and 6 Sr (2 at 3.92 and 4 at 4.11 Å)", "Sr4": "3 Ga (2 at 3.24 and 1 at 3.35 Å), 4 Cu at 3.47 Å and 6 Sr (2 at 3.90 and 4 at 4.08 Å)", "Cu": "2 Ga at 2.43 Å (131° apart) and 7 Sr (2 at 3.21, 4 at 3.47 and 1 at 3.53 Å)", "Ga1 and Ga3": "2 Ga at 2.60 Å (117° apart) and 7 Sr at 3.35 to 3.42 Å", "Ga2": "2 Cu at 2.43 Å (131° apart) and 7 Sr (2 at 3.24, 4 at 3.46 and 1 at 3.54 Å)"}, "lowest_mixture_of_other_formulas": [{"formula": "Sr8Ga7", "space_group": "P2_13", "share_of_atoms": 0.75, "formation_energy_eV_per_atom": -0.481, "structure_is_from": "the Materials Project"}, {"formula": "SrCu", "space_group": "P6_3/mmc", "share_of_atoms": 0.15, "formation_energy_eV_per_atom": -0.076, "structure_is_from": "the Materials Project"}, {"formula": "SrCu2Ga", "space_group": "R-3m", "share_of_atoms": 0.1, "formation_energy_eV_per_atom": -0.279, "structure_is_from": "the Materials Project"}], "energy_above_that_mixture_meV_per_atom": 43}, "structure": {"cell": {"a": 4.423, "b": 4.868, "c": 11.329}, "sites": [["Sr", "1a", 0, 0, 0], ["Sr", "1b", 0, 0.5, 0.4973], ["Sr", "1c", 0.5, 0, 0.7145], ["Sr", "1d", 0.5, 0.5, 0.2135], ["Cu", "1a", 0, 0, 0.312], ["Ga", "1b", 0, 0.5, 0.7971], ["Ga", "1c", 0.5, 0, 0.4016], ["Ga", "1d", 0.5, 0.5, 0.9175]], "relaxed_in": "r²SCAN", "before_relaxation": {"source": "a calculated one from the Alexandria database", "space_group": "Pmm2", "cell": {"a": 4.479, "b": 4.791, "c": 11.565}, "sites": [["Sr", "1a", 0, 0, 0], ["Sr", "1b", 0, 0.5, 0.4985], ["Sr", "1c", 0.5, 0, 0.7146], ["Sr", "1d", 0.5, 0.5, 0.2134], ["Cu", "1a", 0, 0, 0.3103], ["Ga", "1b", 0, 0.5, 0.7956], ["Ga", "1c", 0.5, 0, 0.4056], ["Ga", "1d", 0.5, 0.5, 0.9196]]}}, "repeats": [{"of": "relaxation and ground state", "report": ["VASP relaxed Sr₄CuGa₃ again in r²SCAN, from our DFT code's structure but with its own starting spins, with VASP's own PAW files and energies of the elements. Our DFT code's values are in brackets.", "It has space group Pmm2, with a = 4.429 Å (4.423 Å), b = 4.841 Å (4.868 Å), c = 11.371 Å (11.329 Å), and no atom shifted by more than 0.007 Å within the cell.", "Formation energy: −0.360 eV per atom (−0.357).", "Volume: 30.48 Å³ per atom (30.49).", "Gap: 0.00 eV (0.00)."], "run_times": {"this_calculation": ["The learned potential PET-OMat, finite-difference Hessian to precondition DFT's relaxation, 2 runs (8 atoms): 8 to 11 s each on 4 vCPUs."]}}], "notes_on_the_results": {"notes": ["The relaxed crystal is itself among the listed phases, one from Alexandria.", "No moments survive from a start with parallel spins. The first, coarse run had moments, which died in the relaxation."]}, "run_times": {"relaxation_and_ground_state": ["The learned potential PET-MAD, first guess at the structure, which DFT may not use (8 atoms): 9 s on 4 vCPUs (Intel Xeon).", "Our DFT code, r²SCAN single point, 4 runs (8 atoms): from 19 s (144 k-points, light settings) to 52 s (40 k-points, spin-polarised) on 4 vCPUs (AMD EPYC), summing to 2.4 min.", "Our DFT code, r²SCAN relaxation, 3 runs (8 atoms): from 24 s (384 k-points, 5 steps) to 41 s (168 k-points, spin-polarised, 6 steps) on 16 vCPUs (AMD EPYC), summing to 97 s.", "Our DFT code, r²SCAN single point with band energies (8 atoms, 192 k-points, bands at 192 k-points): 18 s on 16 vCPUs (AMD EPYC).", "Together these used 41 vCPU-minutes."]}}